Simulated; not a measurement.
{"material": "amorphous MgO on InGaAs₂", "family": "amorphous insulators on silicon, germanium and other cubic channels", "design": {"channel": "InGaAs2", "host": "Mg", "guest": null, "share": 0.5, "nitrogen": 0}, "what": "one periodic stack of amorphous MgO and InGaAs₂(001), with two interfaces", "formula": "Ga24In24Mg91As40O103", "method": "A stack is periodic, with two abrupt interfaces on InGaAs₂(001), and has no native oxide, interlayer, hydrogen or fixed charge. Both of the channel's faces end in Ga and In. The insulator has just enough extra anions to take the electrons of the faces' cut bonds. The channel is an unstrained, ordered cell of eight atoms, and not a random alloy. The insulator was melted and quenched between the faces by the learned potential PET-MAD, with every mass set to 25 u, under restraints that keep the channel whole, its back bonds free of anions, the anions apart and the film unpolarised. Then r²SCAN relaxed it for up to about eight steps at one k-point, with the channel's inner planes held, and lined up the two sides by the potentials at their atoms. The insulator's edges are medians over 6 cells of the glass alone, which PET-MAD quenched and r²SCAN relaxed. They are from PBE0 with 1/ε∞ of exact exchange, in one snapshot of PET-MAD's zero-point and 300 K vibrations. The channel's edges are HSE06's at r²SCAN's lattice, with the valence edge raised as spin–orbit coupling raises r²SCAN's. The code is our DFT code, but for the channel's lattice and spin–orbit shift and the glass's ε∞, which are VASP's.", "check_against_measurements": {"summary": "This method failed its check, against internal photoemission from one group on 12 channels and photoemission from seven groups on silicon. Between channels, a change in the insulator's conduction edge over the channel's valence edge was 0.68 eV off (root mean square), where 0.5 was allowed and predicting no change gives 0.70. A change of insulator was 0.69 eV off for electrons, against 0.64, and 0.87 for holes, against 0.92. Without silica, both were about twice as far off as predicting no change. Against internal photoemission, the conduction edges of insulators other than silica lay 0.5 eV too low on silicon, on average, and 0.5 eV too high on germanium. Barriers for holes were 0.7 eV too high on average, and Al₂O₃'s and HfO₂'s on silicon 0.9 to 2.3 eV too high. Nine of the alloy channels weren't compared, SiGe among them. The channel's gap, which the barrier for electrons subtracts, is unchecked, as are the density, the permittivity and the bonds.", "properties": {}}, "caveats": ["The potential feels no long-range field, and it sets where the ions near the interface end up, and so the interface's dipole. Melting eight pairs again in r²SCAN moved their mean barriers by up to 0.7 eV, and the standard errors leave that out.", "A stack has a gap if r²SCAN gives it over 0.3 eV at its one k-point. The others are averaged in, and the mean is unsound if they are the majority.", "By our own rule, a cell is partly crystallised if its cations' strongest Bragg peak is over half a perfect crystal's. Glassy ones have 0.15 to 0.4 of it, and some lie between.", "The hybrid's gaps of these glasses can miss those of real films by about 2 eV either way. Silica's is 9.9 eV against a measured 8.9 (Afanas'ev and Stesmans, 2000)."], "this_stack": {"electron_barrier_ev": 1.843, "hole_barrier_ev": 3.297, "r2scan_gap_at_one_k_point_ev": 1.457}, "mean_of_all_stacks": {"electron_barrier_ev": 2.218, "hole_barrier_ev": 2.922, "percent_with_a_gap": 100.0}, "partly_crystallised": false, "strongest_bragg_peak_of_the_cations": 0.288, "mean_atom_of_the_channel_faces": {"bonds_to_insulator_anions": 2.25, "bonds_to_insulator_cations": 0.812, "bonds_along_the_face": 0.0, "share_with_under_four_bonds": 0.0}, "largest_force_left_ev_angstrom": 0.775, "quench_ps": 14.1, "structure_from_learned_potential": {"lattice_angstrom": [[11.782, 0.0, 0.0], [0.0, 11.782, 0.0], [0.0, 0.0, 32.933]], "sites_fractional": [["Ga", 0.9852, 0.9912, 0.4343], ["In", 0.2768, 0.3161, 0.4469], ["Ga", 0.9981, 0.4813, 0.4477], ["In", 0.3016, 0.7596, 0.4619], ["Ga", 0.4716, 0.0025, 0.4452], ["In", 0.7698, 0.2738, 0.4572], ["Ga", 0.5019, 0.5028, 0.4433], ["In", 0.7831, 0.7595, 0.4534], ["As", 0.1161, 0.381, 0.3988], ["As", 0.3772, 0.147, 0.4044], ["As", 0.1236, 0.8614, 0.4039], ["As", 0.3906, 0.638, 0.403], ["As", 0.6216, 0.3698, 0.405], ["As", 0.8786, 0.1413, 0.3997], ["As", 0.6146, 0.8755, 0.4056], ["As", 0.8884, 0.6221, 0.4039], ["Ga", 0.0002, 0.2497, 0.355], ["In", 0.2464, 0.0008, 0.3598], ["Ga", 0.0042, 0.7515, 0.3578], ["In", 0.2547, 0.5104, 0.3571], ["Ga", 0.5038, 0.2517, 0.3579], ["In", 0.7478, 0.0007, 0.3578], ["Ga", 0.5059, 0.7583, 0.357], ["In", 0.7498, 0.5003, 0.3587], ["As", 0.1151, 0.125, 0.313], ["As", 0.385, 0.375, 0.313], ["As", 0.1151, 0.625, 0.313], ["As", 0.385, 0.875, 0.313], ["As", 0.6151, 0.125, 0.313], ["As", 0.885, 0.375, 0.313], ["As", 0.6151, 0.625, 0.313], ["As", 0.885, 0.875, 0.313], ["Ga", 0.0, 0.0, 0.2683], ["In", 0.25, 0.25, 0.2683], ["Ga", 0.0, 0.5, 0.2683], ["In", 0.25, 0.75, 0.2683], ["Ga", 0.5, 0.0, 0.2683], ["In", 0.75, 0.25, 0.2683], ["Ga", 0.5, 0.5, 0.2683], ["In", 0.75, 0.75, 0.2683], ["As", 0.1151, 0.375, 0.2236], ["As", 0.385, 0.125, 0.2236], ["As", 0.1151, 0.875, 0.2236], ["As", 0.385, 0.625, 0.2236], ["As", 0.6151, 0.375, 0.2236], ["As", 0.885, 0.125, 0.2236], ["As", 0.6151, 0.875, 0.2236], ["As", 0.885, 0.625, 0.2236], ["Ga", 0.0, 0.25, 0.1789], ["In", 0.25, 0.0, 0.1789], ["Ga", 0.0, 0.75, 0.1789], ["In", 0.25, 0.5, 0.1789], ["Ga", 0.5, 0.25, 0.1789], ["In", 0.75, 0.0, 0.1789], ["Ga", 0.5, 0.75, 0.1789], ["In", 0.75, 0.5, 0.1789], ["As", 0.1151, 0.125, 0.1342], ["As", 0.385, 0.375, 0.1342], ["As", 0.1151, 0.625, 0.1342], ["As", 0.385, 0.875, 0.1342], ["As", 0.6151, 0.125, 0.1342], ["As", 0.885, 0.375, 0.1342], ["As", 0.6151, 0.625, 0.1342], ["As", 0.885, 0.875, 0.1342], ["Ga", 0.0022, 0.0002, 0.0918], ["In", 0.2456, 0.2574, 0.0892], ["Ga", 0.9987, 0.4969, 0.0909], ["In", 0.2578, 0.7472, 0.0882], ["Ga", 0.4986, 0.0082, 0.0863], ["In", 0.747, 0.2545, 0.0871], ["Ga", 0.4977, 0.5051, 0.0869], ["In", 0.7419, 0.7585, 0.0895], ["As", 0.097, 0.3662, 0.0465], ["As", 0.3844, 0.1429, 0.0403], ["As", 0.1183, 0.8808, 0.0475], ["As", 0.3961, 0.635, 0.038], ["As", 0.6219, 0.3898, 0.0384], ["As", 0.8884, 0.1178, 0.0456], ["As", 0.6349, 0.899, 0.0398], ["As", 0.8762, 0.6271, 0.0472], ["Ga", 0.9882, 0.211, 0.9898], ["In", 0.2278, 0.0247, 0.0021], ["Ga", 0.0017, 0.7477, 0.0081], ["In", 0.2111, 0.5238, 0.0135], ["Ga", 0.5088, 0.2688, 0.9919], ["In", 0.8172, 0.977, 0.9886], ["Ga", 0.531, 0.779, 0.994], ["In", 0.7351, 0.5471, 0.9928], ["O", 0.5156, 0.8157, 0.6944], ["O", 0.6409, 0.6883, 0.9616], ["Mg", 0.3397, 0.4325, 0.6985], ["Mg", 0.0021, 0.8486, 0.9177], ["O", 0.3054, 0.7561, 0.7622], ["O", 0.8603, 0.6907, 0.507], ["O", 0.1474, 0.7722, 0.9097], ["O", 0.9711, 0.2648, 0.7315], ["Mg", 0.0183, 0.2184, 0.4962], ["Mg", 0.9192, 0.0119, 0.52], ["Mg", 0.6562, 0.4648, 0.9009], ["O", 0.498, 0.354, 0.7103], ["O", 0.2263, 0.4678, 0.9538], ["Mg", 0.6448, 0.6363, 0.8354], ["Mg", 0.5318, 0.2569, 0.9082], ["O", 0.5992, 0.0088, 0.8371], ["Mg", 0.5017, 0.6567, 0.6841], ["Mg", 0.5599, 0.7126, 0.51], ["Mg", 0.4395, 0.7782, 0.5811], ["Mg", 0.4405, 0.2237, 0.6761], ["Mg", 0.8903, 0.5249, 0.5248], ["Mg", 0.5823, 0.965, 0.6987], ["O", 0.9131, 0.371, 0.4795], ["O", 0.7661, 0.6689, 0.7925], ["Mg", 0.4461, 0.0276, 0.9365], ["O", 0.2758, 0.2091, 0.6644], ["O", 0.9835, 0.3367, 0.9574], ["Mg", 0.1425, 0.2379, 0.7043], ["Mg", 0.216, 0.7134, 0.5506], ["Mg", 0.3089, 0.8242, 0.9188], ["Mg", 0.9853, 0.0942, 0.7531], ["Mg", 0.0989, 0.7125, 0.8574], ["Mg", 0.5474, 0.3369, 0.7716], ["Mg", 0.6904, 0.3035, 0.6352], ["Mg", 0.0154, 0.9606, 0.8277], ["Mg", 0.5826, 0.9526, 0.5382], ["O", 0.6588, 0.9192, 0.751], ["O", 0.5641, 0.0547, 0.4878], ["O", 0.1781, 0.6359, 0.6483], ["Mg", 0.6605, 0.7402, 0.7486], ["O", 0.1575, 0.2836, 0.5777], ["O", 0.4817, 0.3705, 0.948], ["Mg", 0.6346, 0.4592, 0.5259], ["O", 0.6476, 0.9728, 0.643], ["O", 0.4146, 0.4467, 0.7876], ["Mg", 0.4852, 0.1467, 0.8354], ["Mg", 0.7862, 0.2089, 0.5479], ["Mg", 0.253, 0.7019, 0.7067], ["Mg", 0.8624, 0.7471, 0.8335], ["Mg", 0.6045, 0.5782, 0.5965], ["Mg", 0.9228, 0.4026, 0.6897], ["Mg", 0.5484, 0.0753, 0.61], ["Mg", 0.2738, 0.2255, 0.5377], ["O", 0.0257, 0.2847, 0.6507], ["Mg", 0.8229, 0.9237, 0.7665], ["Mg", 0.2597, 0.0452, 0.6757], ["Mg", 0.2208, 0.1045, 0.791], ["O", 0.1564, 0.4259, 0.7092], ["Mg", 0.2998, 0.9694, 0.5811], ["Mg", 0.0468, 0.2523, 0.8379], ["Mg", 0.0885, 0.8753, 0.7157], ["O", 0.6802, 0.4751, 0.6376], ["O", 0.9797, 0.9254, 0.754], ["O", 0.2814, 0.8062, 0.5914], ["O", 0.8971, 0.7291, 0.8918], ["O", 0.7752, 0.3086, 0.6887], ["Mg", 0.0517, 0.4033, 0.7572], ["Mg", 0.296, 0.2456, 0.8761], ["Mg", 0.8075, 0.5063, 0.7907], ["Mg", 0.7756, 0.0092, 0.6052], ["Mg", 0.0383, 0.0156, 0.6516], ["Mg", 0.7631, 0.7806, 0.9267], ["O", 0.394, 0.703, 0.5197], ["O", 0.2826, 0.9823, 0.9419], ["O", 0.2453, 0.8678, 0.6887], ["Mg", 0.3678, 0.6558, 0.8606], ["O", 0.015, 0.8516, 0.6551], ["Mg", 0.4023, 0.1233, 0.7515], ["O", 0.3813, 0.4402, 0.474], ["Mg", 0.2042, 0.322, 0.6322], ["O", 0.8709, 0.9161, 0.4649], ["O", 0.9963, 0.6662, 0.8108], ["O", 0.7407, 0.9603, 0.927], ["O", 0.0466, 0.7169, 0.5723], ["O", 0.0631, 0.1125, 0.806], ["O", 0.4271, 0.245, 0.5502], ["Mg", 0.3781, 0.883, 0.7282], ["Mg", 0.4527, 0.3481, 0.5958], ["Mg", 0.6558, 0.0597, 0.7828], ["Mg", 0.8994, 0.559, 0.8917], ["O", 0.9334, 0.5431, 0.6534], ["Mg", 0.7212, 0.9982, 0.4726], ["Mg", 0.074, 0.5707, 0.6914], ["O", 0.3272, 0.2018, 0.8213], ["Mg", 0.1748, 0.8124, 0.6359], ["O", 0.0258, 0.9973, 0.8908], ["Mg", 0.9842, 0.2987, 0.592], ["Mg", 0.7641, 0.7719, 0.547], ["Mg", 0.1493, 0.7114, 0.7849], ["O", 0.7662, 0.498, 0.8528], ["Mg", 0.7933, 0.6428, 0.677], ["O", 0.8099, 0.1014, 0.7615], ["Mg", 0.4556, 0.4318, 0.8445], ["O", 0.9248, 0.5065, 0.741], ["O", 0.1042, 0.1189, 0.9708], ["O", 0.5902, 0.5695, 0.483], ["Mg", 0.8986, 0.1933, 0.6741], ["O", 0.6071, 0.7559, 0.5698], ["O", 0.6675, 0.8438, 0.5003], ["Mg", 0.5265, 0.7155, 0.9131], ["O", 0.9855, 0.4614, 0.5719], ["O", 0.5596, 0.1454, 0.9595], ["Mg", 0.3834, 0.5291, 0.5271], ["Mg", 0.8014, 0.2599, 0.7477], ["O", 0.7192, 0.3651, 0.7817], ["O", 0.7915, 0.4972, 0.9353], ["O", 0.7489, 0.5415, 0.5583], ["Mg", 0.8272, 0.472, 0.6051], ["O", 0.3733, 0.5896, 0.7104], ["O", 0.5421, 0.2334, 0.6291], ["Mg", 0.1168, 0.1162, 0.5767], ["Mg", 0.2851, 0.3328, 0.788], ["O", 0.1343, 0.227, 0.8914], ["O", 0.0986, 0.0681, 0.7027], ["Mg", 0.1762, 0.4839, 0.8486], ["O", 0.9102, 0.8305, 0.9694], ["Mg", 0.5368, 0.8491, 0.8326], ["O", 0.4345, 0.0558, 0.6974], ["O", 0.1744, 0.0129, 0.6193], ["Mg", 0.7081, 0.1311, 0.9346], ["Mg", 0.8533, 0.8775, 0.6768], ["O", 0.654, 0.7779, 0.8736], ["Mg", 0.3209, 0.5757, 0.6193], ["O", 0.107, 0.6523, 0.9865], ["Mg", 0.161, 0.069, 0.9167], ["O", 0.1651, 0.7997, 0.5017], ["O", 0.4201, 0.1428, 0.8932], ["O", 0.3418, 0.4187, 0.636], ["O", 0.1704, 0.3015, 0.498], ["O", 0.2423, 0.5476, 0.5619], ["Mg", 0.1698, 0.6208, 0.933], ["O", 0.6669, 0.0888, 0.5654], ["O", 0.6961, 0.2876, 0.9087], ["O", 0.8479, 0.911, 0.8271], ["O", 0.5287, 0.5623, 0.8748], ["O", 0.1375, 0.8486, 0.8221], ["Mg", 0.2972, 0.8615, 0.8121], ["O", 0.3486, 0.9297, 0.468], ["O", 0.3366, 0.987, 0.7759], ["O", 0.8769, 0.0431, 0.6514], ["O", 0.1277, 0.375, 0.8078], ["O", 0.4647, 0.9531, 0.5802], ["O", 0.5058, 0.4807, 0.5632], ["O", 0.5592, 0.3071, 0.848], ["Mg", 0.1124, 0.378, 0.9259], ["O", 0.091, 0.6997, 0.7285], ["O", 0.051, 0.5499, 0.495], ["Mg", 0.7263, 0.9396, 0.8665], ["Mg", 0.5594, 0.1904, 0.524], ["O", 0.8641, 0.1485, 0.9519], ["O", 0.4756, 0.6631, 0.6252], ["O", 0.3148, 0.4141, 0.875], ["O", 0.2613, 0.2171, 0.7465], ["O", 0.2328, 0.0644, 0.5395], ["O", 0.5403, 0.172, 0.7758], ["Mg", 0.0571, 0.5815, 0.6068], ["O", 0.0679, 0.5241, 0.892], ["Mg", 0.9578, 0.1431, 0.9023], ["O", 0.8159, 0.2988, 0.5979], ["Mg", 0.6197, 0.811, 0.6325], ["O", 0.8136, 0.1269, 0.4942], ["Mg", 0.6366, 0.4429, 0.6954], ["O", 0.3542, 0.6516, 0.92], ["Mg", 0.937, 0.8058, 0.6038], ["Mg", 0.9298, 0.6803, 0.7549], ["Mg", 0.7375, 0.3192, 0.8451], ["O", 0.9671, 0.1581, 0.5535], ["O", 0.8591, 0.909, 0.5649], ["Mg", 0.1295, 0.438, 0.5368], ["O", 0.4718, 0.8499, 0.9479], ["O", 0.2339, 0.6268, 0.8293], ["Mg", 0.8451, 0.332, 0.9274], ["O", 0.7869, 0.7665, 0.6333], ["O", 0.897, 0.2644, 0.8668], ["Mg", 0.0224, 0.7149, 0.5104], ["O", 0.6475, 0.6044, 0.7076], ["O", 0.6767, 0.3047, 0.513], ["Mg", 0.1976, 0.9707, 0.4933], ["O", 0.3918, 0.8218, 0.8607], ["O", 0.8246, 0.7653, 0.7186], ["O", 0.0531, 0.0534, 0.4812], ["Mg", 0.3718, 0.4827, 0.9284], ["Mg", 0.4063, 0.6167, 0.7699], ["O", 0.5315, 0.7061, 0.7967]]}, "structure_after_r2scan": {"lattice_angstrom": [[11.782, 0.0, 0.0], [0.0, 11.782, 0.0], [0.0, 0.0, 32.933]], "sites_fractional": [["Ga", 0.9856, 0.9758, 0.4351], ["In", 0.2747, 0.3004, 0.4476], ["Ga", 0.9984, 0.4655, 0.4489], ["In", 0.3048, 0.7408, 0.464], ["Ga", 0.473, 0.9857, 0.4455], ["In", 0.7699, 0.2552, 0.4596], ["Ga", 0.5008, 0.4861, 0.4439], ["In", 0.7855, 0.7424, 0.4556], ["As", 0.1169, 0.3708, 0.3991], ["As", 0.3785, 0.135, 0.4054], ["As", 0.1245, 0.85, 0.404], ["As", 0.3933, 0.6271, 0.4037], ["As", 0.6222, 0.3562, 0.4059], ["As", 0.8811, 0.1313, 0.4011], ["As", 0.6159, 0.864, 0.406], ["As", 0.8907, 0.6113, 0.4046], ["Ga", 0.9973, 0.2458, 0.3554], ["In", 0.2431, 0.9961, 0.3605], ["Ga", 0.0008, 0.7466, 0.358], ["In", 0.2513, 0.506, 0.3579], ["Ga", 0.5004, 0.2465, 0.3582], ["In", 0.7446, 0.997, 0.3587], ["Ga", 0.5028, 0.7534, 0.3571], ["In", 0.7458, 0.495, 0.3598], ["As", 0.1151, 0.125, 0.313], ["As", 0.385, 0.375, 0.313], ["As", 0.1151, 0.625, 0.313], ["As", 0.385, 0.875, 0.313], ["As", 0.6151, 0.125, 0.313], ["As", 0.885, 0.375, 0.313], ["As", 0.6151, 0.625, 0.313], ["As", 0.885, 0.875, 0.313], ["Ga", 0.0, 0.0, 0.2683], ["In", 0.25, 0.25, 0.2683], ["Ga", 0.0, 0.5, 0.2683], ["In", 0.25, 0.75, 0.2683], ["Ga", 0.5, 0.0, 0.2683], ["In", 0.75, 0.25, 0.2683], ["Ga", 0.5, 0.5, 0.2683], ["In", 0.75, 0.75, 0.2683], ["As", 0.1151, 0.375, 0.2236], ["As", 0.385, 0.125, 0.2236], ["As", 0.1151, 0.875, 0.2236], ["As", 0.385, 0.625, 0.2236], ["As", 0.6151, 0.375, 0.2236], ["As", 0.885, 0.125, 0.2236], ["As", 0.6151, 0.875, 0.2236], ["As", 0.885, 0.625, 0.2236], ["Ga", 0.0, 0.25, 0.1789], ["In", 0.25, 0.0, 0.1789], ["Ga", 0.0, 0.75, 0.1789], ["In", 0.25, 0.5, 0.1789], ["Ga", 0.5, 0.25, 0.1789], ["In", 0.75, 0.0, 0.1789], ["Ga", 0.5, 0.75, 0.1789], ["In", 0.75, 0.5, 0.1789], ["As", 0.1151, 0.125, 0.1342], ["As", 0.385, 0.375, 0.1342], ["As", 0.1151, 0.625, 0.1342], ["As", 0.385, 0.875, 0.1342], ["As", 0.6151, 0.125, 0.1342], ["As", 0.885, 0.375, 0.1342], ["As", 0.6151, 0.625, 0.1342], ["As", 0.885, 0.875, 0.1342], ["Ga", 0.0067, 0.9953, 0.093], ["In", 0.2466, 0.2547, 0.0897], ["Ga", 0.0021, 0.4941, 0.0909], ["In", 0.2613, 0.7419, 0.0886], ["Ga", 0.5017, 0.0036, 0.0871], ["In", 0.7456, 0.255, 0.0876], ["Ga", 0.5016, 0.4994, 0.0867], ["In", 0.7457, 0.7535, 0.0888], ["As", 0.0972, 0.3612, 0.0472], ["As", 0.3802, 0.1287, 0.0433], ["As", 0.1148, 0.8685, 0.049], ["As", 0.3989, 0.6287, 0.0388], ["As", 0.6163, 0.3775, 0.0378], ["As", 0.8903, 0.115, 0.0506], ["As", 0.636, 0.8932, 0.0392], ["As", 0.8749, 0.614, 0.0474], ["Ga", 0.983, 0.1912, 0.9909], ["In", 0.2297, 0.0061, 0.0039], ["Ga", 0.0033, 0.7315, 0.0089], ["In", 0.2187, 0.5125, 0.0135], ["Ga", 0.497, 0.2442, 0.9946], ["In", 0.8305, 0.9628, 0.9963], ["Ga", 0.5315, 0.7661, 0.9951], ["In", 0.7367, 0.5286, 0.9923], ["O", 0.512, 0.7795, 0.7103], ["O", 0.6424, 0.6749, 0.9648], ["Mg", 0.3411, 0.399, 0.7002], ["Mg", 0.9977, 0.8207, 0.9185], ["O", 0.2975, 0.7295, 0.7655], ["O", 0.8593, 0.6676, 0.5088], ["O", 0.1394, 0.7455, 0.9086], ["O", 0.975, 0.2373, 0.7343], ["Mg", 0.017, 0.1965, 0.4968], ["Mg", 0.9222, 0.9893, 0.5212], ["Mg", 0.6677, 0.4272, 0.9027], ["O", 0.5026, 0.3263, 0.7096], ["O", 0.2284, 0.4508, 0.9548], ["Mg", 0.6316, 0.6099, 0.8418], ["Mg", 0.5299, 0.234, 0.9105], ["O", 0.5839, 0.9721, 0.8318], ["Mg", 0.4995, 0.6282, 0.6886], ["Mg", 0.5618, 0.691, 0.5104], ["Mg", 0.4403, 0.7531, 0.5813], ["Mg", 0.4457, 0.1956, 0.6763], ["Mg", 0.8908, 0.5002, 0.5256], ["Mg", 0.5782, 0.9274, 0.6981], ["O", 0.9118, 0.3558, 0.4804], ["O", 0.738, 0.6478, 0.796], ["Mg", 0.4379, 0.003, 0.9376], ["O", 0.2803, 0.1836, 0.6664], ["O", 0.9793, 0.3181, 0.9605], ["Mg", 0.1413, 0.2093, 0.7058], ["Mg", 0.2155, 0.6892, 0.5518], ["Mg", 0.2972, 0.8071, 0.9183], ["Mg", 0.9814, 0.0724, 0.7531], ["Mg", 0.0845, 0.6794, 0.8575], ["Mg", 0.5426, 0.3115, 0.7707], ["Mg", 0.6829, 0.2865, 0.6365], ["Mg", 0.0144, 0.9372, 0.8338], ["Mg", 0.581, 0.932, 0.5374], ["O", 0.6778, 0.9, 0.7457], ["O", 0.5662, 0.0363, 0.4882], ["O", 0.1794, 0.6117, 0.6489], ["Mg", 0.6734, 0.7193, 0.7424], ["O", 0.1619, 0.259, 0.5789], ["O", 0.4637, 0.3372, 0.9514], ["Mg", 0.6342, 0.435, 0.527], ["O", 0.6394, 0.9318, 0.6421], ["O", 0.4149, 0.4165, 0.7897], ["Mg", 0.4808, 0.1188, 0.836], ["Mg", 0.7876, 0.1802, 0.5509], ["Mg", 0.2523, 0.6749, 0.7085], ["Mg", 0.8525, 0.7209, 0.8326], ["Mg", 0.6091, 0.5512, 0.5979], ["Mg", 0.9421, 0.3677, 0.6923], ["Mg", 0.548, 0.0447, 0.6108], ["Mg", 0.2717, 0.2002, 0.5374], ["O", 0.0294, 0.2416, 0.6505], ["Mg", 0.8224, 0.9196, 0.773], ["Mg", 0.2646, 0.0175, 0.6767], ["Mg", 0.2128, 0.0888, 0.7899], ["O", 0.1394, 0.3964, 0.7071], ["Mg", 0.2981, 0.9416, 0.5817], ["Mg", 0.0408, 0.2141, 0.8447], ["Mg", 0.096, 0.8557, 0.7182], ["O", 0.689, 0.4554, 0.64], ["O", 0.9583, 0.9029, 0.7443], ["O", 0.2826, 0.7788, 0.5931], ["O", 0.8885, 0.705, 0.8923], ["O", 0.7749, 0.2841, 0.6895], ["Mg", 0.0508, 0.3739, 0.7609], ["Mg", 0.2998, 0.2183, 0.879], ["Mg", 0.7983, 0.4869, 0.791], ["Mg", 0.774, 0.9734, 0.6075], ["Mg", 0.0389, 0.9972, 0.6559], ["Mg", 0.7559, 0.7673, 0.9263], ["O", 0.395, 0.6816, 0.5208], ["O", 0.271, 0.966, 0.9431], ["O", 0.25, 0.8388, 0.6899], ["Mg", 0.3514, 0.651, 0.8572], ["O", 0.0184, 0.8295, 0.6569], ["Mg", 0.3956, 0.1002, 0.7509], ["O", 0.3792, 0.4248, 0.4742], ["Mg", 0.206, 0.2946, 0.6341], ["O", 0.8734, 0.8982, 0.4659], ["O", 0.9804, 0.6367, 0.8098], ["O", 0.7504, 0.958, 0.9177], ["O", 0.0466, 0.6907, 0.5733], ["O", 0.0578, 0.0805, 0.8076], ["O", 0.4248, 0.2252, 0.5489], ["Mg", 0.3727, 0.8537, 0.7322], ["Mg", 0.4473, 0.3228, 0.596], ["Mg", 0.6449, 0.0366, 0.7798], ["Mg", 0.8956, 0.5336, 0.8926], ["O", 0.9399, 0.5078, 0.6532], ["Mg", 0.7239, 0.9798, 0.4738], ["Mg", 0.0747, 0.5459, 0.6904], ["O", 0.321, 0.1686, 0.8244], ["Mg", 0.1763, 0.7888, 0.6379], ["O", 0.0185, 0.972, 0.8941], ["Mg", 0.9907, 0.2722, 0.5923], ["Mg", 0.7677, 0.7471, 0.5503], ["Mg", 0.1417, 0.6798, 0.7859], ["O", 0.7717, 0.462, 0.8536], ["Mg", 0.7901, 0.6025, 0.6728], ["O", 0.8051, 0.0882, 0.7708], ["Mg", 0.4634, 0.413, 0.8467], ["O", 0.9206, 0.4742, 0.7439], ["O", 0.1041, 0.1033, 0.9774], ["O", 0.5894, 0.5467, 0.4847], ["Mg", 0.8773, 0.1754, 0.6611], ["O", 0.607, 0.7241, 0.5687], ["O", 0.6698, 0.8239, 0.5014], ["Mg", 0.521, 0.6774, 0.9176], ["O", 0.9871, 0.4323, 0.5723], ["O", 0.5478, 0.1151, 0.9658], ["Mg", 0.3851, 0.5073, 0.5281], ["Mg", 0.8052, 0.2382, 0.7478], ["O", 0.712, 0.3441, 0.7794], ["O", 0.7959, 0.4726, 0.9368], ["O", 0.7517, 0.5074, 0.5598], ["Mg", 0.8337, 0.4424, 0.6066], ["O", 0.3674, 0.5578, 0.7133], ["O", 0.5415, 0.2061, 0.628], ["Mg", 0.119, 0.0916, 0.5793], ["Mg", 0.286, 0.3068, 0.7944], ["O", 0.1411, 0.2128, 0.8953], ["O", 0.1122, 0.0373, 0.7072], ["Mg", 0.1729, 0.4508, 0.8518], ["O", 0.9085, 0.8179, 0.9709], ["Mg", 0.5125, 0.82, 0.8386], ["O", 0.4385, 0.029, 0.6975], ["O", 0.1754, 0.9869, 0.6215], ["Mg", 0.6969, 0.1081, 0.9435], ["Mg", 0.8673, 0.8527, 0.6867], ["O", 0.6389, 0.756, 0.8775], ["Mg", 0.3221, 0.5522, 0.6212], ["O", 0.1128, 0.6409, 0.9875], ["Mg", 0.1387, 0.0602, 0.9212], ["O", 0.1663, 0.7784, 0.5029], ["O", 0.4273, 0.1158, 0.8945], ["O", 0.3414, 0.3948, 0.6373], ["O", 0.1688, 0.2799, 0.4984], ["O", 0.2437, 0.5239, 0.5631], ["Mg", 0.168, 0.598, 0.9327], ["O", 0.6681, 0.06, 0.567], ["O", 0.6922, 0.2609, 0.918], ["O", 0.8474, 0.8875, 0.8305], ["O", 0.5408, 0.5217, 0.8868], ["O", 0.1193, 0.8179, 0.8209], ["Mg", 0.2763, 0.8488, 0.8117], ["O", 0.3515, 0.9115, 0.4691], ["O", 0.3193, 0.9664, 0.7733], ["O", 0.8735, 0.0139, 0.6532], ["O", 0.1225, 0.3403, 0.8121], ["O", 0.4628, 0.9277, 0.5788], ["O", 0.5058, 0.4574, 0.5653], ["O", 0.5643, 0.2817, 0.8511], ["Mg", 0.1122, 0.3543, 0.9299], ["O", 0.0905, 0.6723, 0.729], ["O", 0.0529, 0.53, 0.4965], ["Mg", 0.7089, 0.912, 0.8627], ["Mg", 0.5594, 0.1688, 0.5253], ["O", 0.8599, 0.1175, 0.9576], ["O", 0.4846, 0.6463, 0.6288], ["O", 0.3191, 0.387, 0.8745], ["O", 0.2623, 0.2066, 0.7483], ["O", 0.2314, 0.0392, 0.5408], ["O", 0.5303, 0.1488, 0.777], ["Mg", 0.0605, 0.5545, 0.6069], ["O", 0.0633, 0.4987, 0.8943], ["Mg", 0.8856, 0.0635, 0.8998], ["O", 0.8206, 0.2612, 0.6046], ["Mg", 0.628, 0.7718, 0.628], ["O", 0.8171, 0.107, 0.4958], ["Mg", 0.6467, 0.4141, 0.7002], ["O", 0.3511, 0.6317, 0.9174], ["Mg", 0.9401, 0.7815, 0.6064], ["Mg", 0.9324, 0.646, 0.7518], ["Mg", 0.7359, 0.2885, 0.8413], ["O", 0.97, 0.1357, 0.5545], ["O", 0.864, 0.8855, 0.5662], ["Mg", 0.132, 0.4147, 0.5373], ["O", 0.4667, 0.8285, 0.949], ["O", 0.2178, 0.595, 0.8303], ["Mg", 0.8508, 0.2951, 0.9261], ["O", 0.7892, 0.7273, 0.628], ["O", 0.8822, 0.2147, 0.8698], ["Mg", 0.0217, 0.6938, 0.5119], ["O", 0.6455, 0.5751, 0.7092], ["O", 0.6794, 0.2803, 0.5159], ["Mg", 0.1983, 0.9506, 0.4933], ["O", 0.3619, 0.8198, 0.8617], ["O", 0.8264, 0.715, 0.7145], ["O", 0.0548, 0.0341, 0.482], ["Mg", 0.3744, 0.4603, 0.9263], ["Mg", 0.3931, 0.5846, 0.774], ["O", 0.4844, 0.6559, 0.8182]]}, "definitions": "The barrier for holes is the channel's valence edge less the insulator's, and that for electrons is the insulator's conduction edge less the channel's. By our own rule, the glass's valence edge passes over one filled level for every 20 anions, which in oxides usually puts it 0.2 to 0.7 eV under the highest, and with nitrogen can put it further. Its conduction edge passes over up to as many empty levels that are spread over fewer than ten atoms.", "run_times": ["r²SCAN and HSE06 on the channel's crystal in our DFT code (8 atoms): 279 s on 16 vCPUs (AMD EPYC).", "melt, quench and vibrations of the glass with PET-MAD, 6 runs (132 atoms): 2,167 to 2,276 s each on 4 vCPUs (AMD EPYC).", "r²SCAN relaxation of the glass in our DFT code, 6 runs (132 atoms): 111 to 925 s each on 16 vCPUs (AMD EPYC, Intel Xeon).", "levels of the glass in our DFT code, once with HSE06 and twice with dielectric-dependent PBE0, 6 runs (132 atoms): 323 to 548 s each on 16 vCPUs (AMD EPYC).", "melt and quench of the insulator on the channel with PET-MAD, 10 runs (282 atoms): 1,409 to 3,086 s each on 16 vCPUs (AMD EPYC).", "r²SCAN relaxation of the stack in our DFT code, 10 runs (282 atoms): 256 to 547 s each on 16 vCPUs (AMD EPYC, Intel Xeon)."]}